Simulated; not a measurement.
{"formula": "KDyS2", "space_group": "R-3m", "property": "doping limits", "method": {"name": "r²SCAN+rVV10 supercells of the charged native defects, at one k-point, corrected for their size, and set against HSE06's band edges", "program": "VASP 6.6.1, with our DFT code for the band edges and the permittivity, and pydefect 0.10.1 for the correction", "known_error": "Where two crystals' limits differed by 0.75 eV or more, the one with the lower value had reached the higher measured carrier density in 26 of 26 p-type pairs, mostly against three oxides, and 36 of 47 n-type ones, and in wide gaps the limits can be too hopeful by 0.7 eV or more."}, "notes": ["The limits are from vacancies of K, Dy and S; interstitial K, Dy and S; the antisites S on K, S on Dy, K on S, Dy on S, Dy on K and K on Dy. Net charges are in brackets, with any spin. With its electrons paired, each is taken at its usual charges, or, if it has none, at growing charges of both signs, up to one that is too great for it, and beyond 4 only as far as its ions' full charges lead. Unpaired electrons are tried where one of those states has a level for them. A listed state needn't be the defect's stable one anywhere in the gap, and at a high charge may include carriers that the host traps beside it. The supercell has 48 atoms, and its images lie 11.1 Å apart. There, at one mean-value k-point, away from Γ, VASP relaxed 70 defect structures with PBEsol, and then, with r²SCAN+rVV10, each defect's best at each charge that it held. A relaxation stops, often at its first step in the second functional, once it is predicted to gain under 4 meV more in the first or 8 meV in the second, and that gain is counted. One that runs out of steps may have up to 50 meV left. The size correction (after Kumagai and Oba) uses a static permittivity of 6.9 to 13.2 by axis.", "A limit is the Fermi level at which the first of these native defects costs nothing, and says nothing of whether a dopant dissolves or is shallow.", "The remaining notes are on the crystal's structure and ground state.", "Dy is calculated as trivalent, with its 4f electrons held in the core, so their moment and levels are left out. Its PAW file is pslibrary's, regenerated with an added f projector that was set by agreement with VASP.", "The gap in r²SCAN+rVV10 is usually too narrow, but the 4f levels that are left out, above all Pr's and Tb's, can really lie inside a wide gap, and make the real one narrower still."], "caution": "The crystal's structure or ground state is in some doubt; see the notes after the results.", "values": {"host_band_gap_eV": 3.22, "p_type_limit_above_valence_band_eV": 0.16, "n_type_limit_below_conduction_band_eV": -0.71, "growth_for_these_limits": "the best for each doping"}, "structure": {"cell": {"a": 4.016, "c": 21.791}, "sites": [["K", "3a", 0, 0, 0], ["Dy", "3b", 0, 0, 0.5], ["S", "6c", 0, 0, 0.2347]], "relaxed_in": "r²SCAN+rVV10", "starting_structure": "a measured one from the Crystallography Open Database"}, "ground_state": {"method": "r²SCAN+rVV10", "program": "our DFT code", "energy_above_hull_meV_per_atom": 0, "magnetic_order_without_4f_moments": "none"}, "notes_on_the_results": {"notes": ["Aligned by the mean electrostatic potential, HSE06's valence-band top lies 0.36 eV below r²SCAN+rVV10's, and its conduction-band bottom 0.22 eV above r²SCAN+rVV10's, whose gap is 2.64 eV with the supercell's settings. The 4f electrons of Dy are held in the core, so any band edge, level or trapping that they would bring is left out. The chemical potentials are bounded by the crystal's competing phases, calculated in our DFT code with r²SCAN+rVV10 at 0 K. Any lower form of its own formula is ignored.", "p-type limit: 0.16 eV, counted from the valence-band top into the gap. With the Fermi level there, Dy on K (2+) costs nothing. This is in the growth that favours p-type doping most, with chemical potentials, counted from the elements at 0 K, of −1.85 eV for K, −6.20 eV for Dy and −0.39 eV for S, in equilibrium with solid K₂S₂ from the Materials Project and solid K₂S₃ from the Materials Project.", "In that growth, with the Fermi level at the valence-band top, the formation energies, in the order in which the donors would pin it, are −0.33 eV for Dy on K (2+), 0.42 eV for the S vacancy (2+), 1.68 eV for K on S (3+), 2.07 eV for S on K (3+), 2.38 eV for interstitial Dy (3+), 1.69 eV for S on K (2+, spin 1/2), 1.27 eV for interstitial K (+), 6.82 eV for Dy on S (5+), 3.18 eV for K on S (2+, spin 1/2), 1.66 eV for S on K (+), 6.73 eV for Dy on S (4+, spin 1/2), 1.97 eV for S on Dy (+), 2.22 eV for the S vacancy (+, spin 1/2), 4.58 eV for interstitial Dy (2+, spin 1/2), 7.91 eV for Dy on S (3+, spin 1), 9.50 eV for Dy on S (2+, spin 1/2), 5.67 eV for K on S (+) and 11.92 eV for Dy on S (+, spin 1). Where a defect costs more at a greater charge, by these energies it never takes that charge with the Fermi level in the gap. Dy on K (2+) has 6 S at 2.88 Å, where K had 6 S at 3.16 Å.", "n-type limit: −0.71 eV, counted from the conduction-band bottom into the gap, and so inside the band. Only with the Fermi level there would K on Dy (2−) cost nothing. This is in the growth that favours n-type doping most, with chemical potentials, counted from the elements at 0 K, of 0.00 eV for K, −0.50 eV for Dy and −4.16 eV for S, in equilibrium with elemental K and solid DyS from the Materials Project.", "In that growth, with the Fermi level at the conduction-band bottom, the formation energies, in the order in which the acceptors would pin it, are 1.43 eV for K on Dy (2−), 1.20 eV for the K vacancy (−), 3.66 eV for the Dy vacancy (3−), 10.36 eV for S on Dy (5−), 6.67 eV for S on K (3−), 9.44 eV for S on Dy (4−, spin 1/2), 7.18 eV for Dy on S (3−), 5.48 eV for interstitial S (2−), 8.37 eV for S on Dy (3−), 5.97 eV for the Dy vacancy (2−, spin 1/2), 6.36 eV for S on K (2−, spin 1/2), 9.74 eV for S on Dy (2−, spin 1/2), 5.81 eV for Dy on S (−), 6.19 eV for interstitial S (−, spin 1/2), 6.42 eV for S on K (−) and 10.78 eV for S on Dy (−). Where a defect costs more at a greater charge, by these energies it never takes that charge with the Fermi level in the gap. K on Dy (2−) has 6 S at 3.01 Å, where Dy had 6 S at 2.75 Å.", "HSE06 often falls short in a gap this wide. DD-RSH-CAM, a hybrid whose exact exchange follows the crystal's screening in r²SCAN, puts the band edges 4.0 eV apart, by our DFT code and without spin–orbit coupling. With its edges in place of HSE06's, the same defects would give a p-type limit of 0.60 eV and an n-type limit of −0.40 eV. In our tests on four oxides and nitrides, published n-type limits lay within about 0.2 eV of DD-RSH-CAM's, and three p-type ones between the two hybrids'.", "S on Dy (3+) and S on Dy (2+) are left out, since each doesn't hold that charge here, and takes electrons from the valence band or from distant atoms. The S vacancy (2−), the S vacancy (−), K on S (−) and Dy on S (2−) are left out, since each doesn't hold that charge here, and gives electrons to the conduction band or to distant atoms. Whether a defect holds a charge was tested only in PBEsol or r²SCAN, so a state that is left out might be held with the Fermi level between r²SCAN's band edge and HSE06's. Both limits lie beyond r²SCAN's own band edges, so such a state could pin the Fermi level sooner. A hole or an electron in a wide orbital that is made of a band's own states is taken to move with that band's edge from r²SCAN to HSE06. The formation energies above include that change, which is 0.36 eV for the Dy vacancy (2−, spin 1/2) and 0.44 eV for Dy on S (−). Far inside a band, a charge state that wasn't calculated can form first. So may one that the defect doesn't hold at the band's edge. Such a limit can therefore be too hopeful, by up to about 1 eV.", "The remaining notes are on the crystal's structure and ground state.", "Learned potentials relaxed some other structures of this formula and put them higher, and DFT didn't calculate them, so one may still be lower."]}, "run_times": {"this_property": ["Our DFT code, r²SCAN single point, 2 runs (4 atoms): 6 s (108 k-points) and 8 s (400 k-points) on 4 vCPUs (AMD EPYC).", "Our DFT code, r²SCAN single point with band energies, 3 runs (4 atoms): from 6 s (108 k-points, bands at 8 k-points) to 8 s (108 k-points, bands at 68 k-points) on 4 vCPUs (AMD EPYC), summing to 20 s.", "Our DFT code, HSE06 single point (4 atoms, 108 k-points): 11 s on 16 vCPUs (AMD EPYC).", "Our DFT code, r²SCAN DFPT Γ-point phonons, permittivity and Born charges with their ground state (4 atoms, 108 k-points, 256-point k-mesh for the field's response in a reduced basis, 400-point k-mesh for the sum of the electric susceptibility): 2.8 min on 4 vCPUs (AMD EPYC).", "pydefect, finite-size charge corrections, 109 runs: 2 to 3 s each on 4 vCPUs (AMD EPYC), summing to 3.8 min.", "Our DFT code, r²SCAN DFPT permittivity and Born charges with their ground state (4 atoms, 108 k-points, 256-point k-mesh for the field's response in a reduced basis, 400-point k-mesh for the sum of the electric susceptibility): 89 s on 4 vCPUs (AMD EPYC).", "Our DFT code, RPA@r²SCAN dielectric matrix at one q-point with its ground state (4 atoms, 4 k-points, 911 empty bands, 150 eV screening cutoff): 4 s on 16 vCPUs (AMD EPYC).", "Our DFT code, DD-RSH-CAM single point (4 atoms, 108 k-points): 16 s on 16 vCPUs (Intel Xeon).", "Its runs, timed or not, include those on the perfect crystal, and any on an element, but not those behind its hull of competing phases."]}}